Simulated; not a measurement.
{"material": "Fm-3m Co(100) on Cmcm ScGe₂(010)", "family": "joints between two conductors", "design": {"substrate": "ScGe2", "film": "Co Fm-3m", "fit": 1}, "method": "One abrupt interface between two stoichiometric slabs in vacuum, at 0 K, with the film strained to the substrate. Indices are on the axes of each space group's standard setting. Each crystal was relaxed beforehand in r²SCAN+rVV10 in VASP. The learned potential PET-MAD ranked its faces and endings, and with D3 chose the arrangement, and but for magnetic metals and some other magnets set the film's thinning and inner displacements and each slab's far face, which DFT holds as they are. r²SCAN+rVV10 in our DFT code (PAW, 480 eV, dipole correction) relaxed up to 6 Å on each side of the interface, and the same atoms of each slab alone, for up to three pairs of endings. The values are those of the pair with the highest work of separation less the cost of its two cuts, which is the potential's less what the bare slabs gain in DFT.", "check_against_measurements": {"summary": "The works were compared with published values for 30 pairs. The 6 pairs of solid elements, whose values rest on estimated surface energies, were 0.27 J/m² off (root mean square), but the 24 of a metal on a carbide, nitride or boride, mostly measured as liquid drops and then raised by 28% (the median by which the solid metals' calculated surface energies exceed their liquids' measured surface tensions), were 1.3 J/m² too high on average, and their differences hardly beat predicting none (1.15 against 1.26 J/m²). The work functions of 41 faces, nearly all of elements, were 0.31 eV off, and 0.11 eV too low on average. Works between other compounds, and the distance, are unchecked. About a fifth of the library was added after this comparison: most of its magnets, ordered alloys and semimetals, every crystal of over 24 atoms, and those with Pr, Nd or a noble gas.", "properties": {"work of separation": {"bar": "missed, with an error in a change of 1.18 J/m², against a bar of 0.45 and 1.44 for predicting no change", "least_change_taken_as_resolved": "1.45 J/m²"}, "contact potential": {"bar": "missed, with an error in a change of 0.41 eV, against a bar of 0.30 and 0.82 for predicting no change", "least_change_taken_as_resolved": "0.45 eV"}}}, "warnings": ["Nothing tests how far the two crystals would react in time, or whether this interface could be grown. Other faces, endings or oxygen contents can give very different values."], "substrate": {"formula": "ScGe2", "space_group": "Cmcm", "lattice_lengths_A": [3.868, 14.955, 3.777], "face": "(010)", "cells_in_the_ending": 1, "outer_planes_before_relaxing": "Ge₂, Sc at 2.2 Å, Ge at 2.9 Å", "on_the_relaxed_bare_face": "each element's outermost atom lies at a depth of 0.0 Å for Ge and 2.2 Å for Sc", "bare_work_function_eV": 5.13}, "film": {"formula": "Co", "space_group": "Fm-3m", "lattice_lengths_A": [3.502, 3.502, 3.502], "face": "(100)", "cells_in_the_ending": 1, "outer_planes_before_relaxing": "Co, Co at 1.8 Å", "note": "The lattice lengths are the unstrained crystal's, and the bare levels the strained film's.", "bare_work_function_eV": 4.54}, "fit": "5 cells of Co(100) on 2 of ScGe₂(010), with [031] along [101], in 29.2 Å² and 59 atoms; the film is strained by −1.2% and −3.5% in the plane and +2.6% along its normal", "values": {"work_of_separation_J_per_m2": 3.7, "shortest_distance_across_A": 2.36, "contact_potential_eV": -0.59}, "standard_errors": {}, "definitions": {"work_of_separation_J_per_m2": "The energy to part the interface into two relaxed slabs, with the film still strained.", "shortest_distance_across_A": "The shortest distance between an atom of the substrate and one of the film.", "contact_potential_eV": "The film's work function less the substrate's, on the bare faces that join."}, "search": ["the learned potential PET-MAD, with D3's dispersion, relaxed 32 placings of 2 pairs of endings, and has a work of separation of 4.65 J/m² for this one", "ScGe₂ ends, before relaxing and in one cell of its face, in Ge₂, Sc at 2.2 Å, Ge at 2.9 Å", "the potential has no spin, and was given Ni in place of Co", "in the search, ferromagnetic Co kept its bulk's structure throughout"], "other_endings": ["in the same DFT with ScGe₂ ending in Sc, Ge at 0.7 Å, Ge at 2.4 Å, which ranks 0.92 J/m² behind: contact potential +1.70 eV and work of separation 2.74 J/m², with a bare work function of 2.84 eV for ScGe₂ and Co–Ge nearest across (its joined cell's furthest atom, of Ge, moved 1.02 Å)"], "bonding": "shortest distance across 2.36 Å (Co–Ge, the film's atom first); contacts within 1.17 times their covalent radii and 0.7 Å of both atoms' shortest: Co–Ge 41.1 per nm² at 2.36–2.62 Å", "structure": {"cell_A": [[3.777, 3.868, 0.0], [-3.777, 3.868, 0.0], [0.0, 0.0, 38.4]], "symbols": "Sc Ge Ge Sc Ge Ge Sc Ge Ge Sc Ge Ge Sc Ge Ge Sc Ge Ge Sc Ge Ge Sc Ge Ge Co Co Co Co Co Co Co Co Co Co Co Co Co Co Co Co Co Co Co Co Co Co Co Co Co Co Co Co Co Co Co Co Co Co Co", "substrate_atoms": 24, "positions_from_the_learned_potential_A": [[-0.95, 3.87, 6.63], [0.94, 1.93, 6.84], [-0.95, 5.8, 8.68], [0.94, 3.86, 9.41], [0.94, 1.93, 11.56], [2.83, 3.87, 11.6], [-0.94, 5.8, 13.79], [-2.83, 3.87, 14.48], [2.83, 3.88, 16.15], [0.95, 1.94, 16.83], [1.0, 3.31, 19.23], [-0.43, 5.93, 19.22], [2.83, 3.87, 6.63], [0.94, 5.8, 6.84], [-0.95, 1.93, 8.68], [-2.84, 3.86, 9.41], [0.94, 5.8, 11.56], [-0.94, 3.87, 11.6], [-0.94, 1.93, 13.79], [0.94, 3.87, 14.48], [-0.94, 3.87, 16.19], [0.94, 5.8, 16.82], [-2.95, 4.42, 19.21], [-1.53, 1.8, 19.23], [-0.23, 2.33, 31.77], [0.53, 0.78, 29.98], [-0.23, 2.33, 28.18], [0.53, 0.78, 26.38], [-0.23, 2.33, 24.59], [0.53, 0.78, 22.79], [-0.23, 2.33, 20.99], [-1.74, 5.42, 31.77], [-0.98, 3.87, 29.98], [-1.74, 5.42, 28.18], [-0.98, 3.87, 26.38], [-1.74, 5.42, 24.59], [-0.98, 3.87, 22.79], [-1.74, 5.42, 20.99], [2.79, 3.87, 31.77], [-0.23, 6.19, 29.98], [2.79, 3.87, 28.18], [-0.23, 6.19, 26.38], [2.79, 3.87, 24.59], [-0.23, 6.19, 22.79], [2.79, 3.87, 20.99], [-2.49, 3.1, 31.77], [2.04, 5.42, 29.98], [-2.49, 3.1, 28.18], [2.04, 5.42, 26.38], [-2.49, 3.1, 24.59], [2.04, 5.42, 22.79], [-2.49, 3.1, 20.99], [0.53, 4.65, 31.77], [1.28, 3.1, 29.98], [0.53, 4.65, 28.18], [1.28, 3.1, 26.38], [0.53, 4.65, 24.59], [1.28, 3.1, 22.79], [0.53, 4.65, 20.99]], "relaxed_positions_A": [[-0.95, 3.87, 6.63], [0.94, 1.93, 6.84], [-0.95, 5.8, 8.68], [0.94, 3.86, 9.41], [0.94, 1.93, 11.56], [2.83, 3.87, 11.6], [-0.94, 5.8, 13.79], [-2.83, 3.87, 14.48], [2.83, 3.87, 16.14], [0.95, 1.93, 16.83], [0.97, 3.42, 19.16], [-0.54, 5.88, 19.15], [2.83, 3.87, 6.63], [0.94, 5.8, 6.84], [-0.95, 1.93, 8.68], [-2.84, 3.86, 9.41], [0.94, 5.8, 11.56], [-0.94, 3.87, 11.6], [-0.94, 1.93, 13.79], [0.94, 3.87, 14.48], [-0.95, 3.86, 16.17], [0.93, 5.8, 16.81], [-2.92, 4.31, 19.16], [-1.42, 1.86, 19.16], [-0.23, 2.32, 31.82], [0.53, 0.78, 30.02], [-0.23, 2.32, 28.22], [0.53, 0.78, 26.43], [-0.22, 2.32, 24.62], [0.51, 0.77, 22.83], [-0.2, 2.35, 21.12], [-1.74, 5.42, 31.82], [-0.98, 3.87, 30.02], [-1.74, 5.42, 28.22], [-0.98, 3.87, 26.43], [-1.74, 5.42, 24.62], [-0.98, 3.87, 22.85], [-1.76, 5.39, 21.12], [2.8, 3.87, 31.82], [-0.23, 6.19, 30.02], [2.8, 3.87, 28.22], [-0.23, 6.19, 26.43], [2.8, 3.87, 24.63], [-0.23, 6.21, 22.83], [2.8, 3.87, 20.95], [-2.49, 3.1, 31.82], [2.04, 5.42, 30.02], [-2.49, 3.1, 28.22], [2.04, 5.42, 26.43], [-2.49, 3.09, 24.63], [2.05, 5.4, 22.83], [-2.47, 3.07, 21.11], [0.53, 4.64, 31.82], [1.29, 3.1, 30.02], [0.53, 4.64, 28.22], [1.29, 3.1, 26.43], [0.53, 4.65, 24.63], [1.31, 3.11, 22.83], [0.51, 4.67, 21.11]], "largest_force_eV_per_A": 0.043}, "run_times": ["structure search with the learned potential PET-MAD and D3 (59 atoms): 83 s on 16 vCPUs (AMD EPYC).", "r²SCAN+rVV10 relaxation of a slab in our DFT code, 5 runs (24 to 59 atoms): 36 to 1,195 s each on 16 vCPUs (Intel Xeon).", "r²SCAN+rVV10 single point of a slab in our DFT code, 5 runs (24 to 59 atoms): 25 to 949 s each on 16 vCPUs (Intel Xeon)."]}